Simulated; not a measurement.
{"formula": "CeMnIrO6", "space_group": "P-31c", "property": "band gap", "method": {"name": "HSE06, without phonons or spin–orbit coupling", "program": "dft", "known_error": "In our tests on 44 magnetic insulators of 3d metals, HSE06 missed the measured gap, mostly an edge of absorption, by 0.7 eV on average, and was usually too wide."}, "notes": ["The least direct gap is taken within one spin.", "HSE06's band edges were sought on its k-mesh, at points where the ground state's bands lie at or near their edges, and where its own levels pointed to a narrower gap. So a place that symmetry doesn't fix is usually taken from those bands, and is only rough.", "HSE06 with spin–orbit coupling isn't set up here for magnets.", "Spin–orbit coupling, which is left out, may change this gap.", "An atomic sphere holds only a third to three quarters of a 4d or 5d ion's spin.", "Coordinates of k are in the reciprocal axes of the conventional cell.", "The remaining notes are on the crystal's structure and ground state.", "The magnetic orders were compared without spin–orbit coupling, which is strong on Ir, and can change which is lowest.", "r²SCAN+U can choose the wrong magnetic order, or give one to a crystal that really has none."], "caution": "Some of these results are doubtful; see the notes after them.", "structure": {"cell": {"a": 5.411, "c": 8.697}, "sites": [["Ce", "2c", "1/3", "2/3", 0.25], ["Mn", "2b", 0, 0, 0], ["Ir", "2d", "2/3", "1/3", 0.25], ["O", "12i", 0.0417, 0.3602, 0.626]], "relaxed_in": "r²SCAN+U (U = 1 eV on Ce and 1.7 eV on Mn)", "starting_structure": "a calculated one from the Alexandria database"}, "values": {"band_gap_eV": 0.37, "gap_type": "indirect", "valence_top_at": "M", "conduction_bottom_at": "near k = (0.33, 0.33, 0.11)", "least_direct_gap_eV": 0.53, "least_direct_gap_at": "near k = (0.41, 0.18, 0.19)", "band_gap_with_spin_orbit_eV": null, "sizes_of_the_largest_moments_within_atomic_spheres_μB": {"Mn": 4.08, "Ir": 1.03, "O": 0.18}}, "ground_state": {"method": "r²SCAN+U", "program": "dft", "energy_above_hull_meV_per_atom": 241, "band_gap_eV": 0.0, "band_gap_with_spin_orbit_eV": 0.0, "magnetic_order": "ferrimagnetic"}, "notes_on_the_results": {"notes": ["Both edges belong to the majority spin.", "HSE06 can hold up moments and open a false gap in a compound of a 4d or 5d metal that is really a metal, as many ruthenates and molybdates are.", "The remaining notes are on the crystal's structure and ground state.", "The crystal comes out as a metal with its U, which suits insulators: a U favours moments, and an order of charges or orbitals that would open a gap can be missed.", "Spin–orbit coupling takes the ground state's density of states at the Fermi level from 0.04 to 0.07 per eV per atom."]}, "run_times": {"this_property": ["HSE06 single point with band energies, 4 runs (18 atoms, 75 k-points, spin-polarised): from 5.1 min (bands at 6 k-points) to 26 min (bands at 21 k-points) on 16 vCPUs (Intel Xeon), summing to 54 min.", "PBEsol+U single point, 6 runs (18 atoms, 18 k-points, spin-polarised): 14 to 38 s each on 4 vCPUs (Intel Xeon), summing to 2.4 min.", "PBEsol+U search for the lowest filling of the orbitals (18 atoms, 18 k-points, spin-polarised, light settings): 29 s on 4 vCPUs (Intel Xeon).", "Together these used 15 vCPU-hours."]}}